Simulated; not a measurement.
{"formula": "Ni9Sb2As", "space_group": "P4/mmm", "property": "magnetic moments under pressure", "method": {"name": "r²SCAN, from cells of slightly less and more volume with the shape and atoms relaxed, at 0 K", "program": "dft", "known_error": "In our tests of r²SCAN on three strongly magnetic metals, the net moment's fall with pressure was within 12% of the measured one in two of them, but three times too small in YFe₂, and in 29 crystals whose d ln m/d ln V was 1 or more, another meta-GGA found no magnetic order in half, and typically differed by a factor of two in the rest."}, "notes": ["The values leave out spin–orbit coupling."], "caution": "The crystal's structure or ground state is in some doubt; see the notes after the results.", "values": {"log_moment_slope_with_log_volume": 21.7, "hydrostatic_bulk_modulus_GPa": 187}, "structure": {"cell": {"a": 3.657, "c": 10.888}, "sites": [["Ni", "1a", 0, 0, 0], ["Ni", "2e", 0, 0.5, 0.5], ["Ni", "2g", 0, 0, 0.3273], ["Ni", "4i", 0, 0.5, 0.1564], ["Sb", "2h", 0.5, 0.5, 0.3292], ["As", "1c", 0.5, 0.5, 0]], "relaxed_in": "r²SCAN", "starting_structure": "a calculated one from the Alexandria database"}, "ground_state": {"method": "r²SCAN", "program": "dft", "energy_above_hull_meV_per_atom": 59, "magnetic_order": "ferromagnetic", "kind_of_order_is_decided_in_this_method": false}, "notes_on_the_results": {"notes": ["With 2% less and more volume (steps of 0.02 in ln V), and the shape and atoms relaxed, in the same magnetic order, the pressure changes by +3.94 and −3.53 GPa, which is a bulk modulus of 187 GPa. Each 1% of volume changes a by 0.33% and c by 0.34%.", "The integral of the spin density's size, which is 0.09 μB per atom, changes by −39.80% when squeezed and by +46.97% when stretched, so d ln m/d ln V is 21.69. The net moment changes by −0.370 and +0.431 μB per formula unit.", "The remaining notes are on the crystal's structure and ground state.", "The magnetic order is undecided, since the lowest states are too close to rank with confidence. DFT often gives a metal weak moments that the real one lacks, so this one's may not be real."]}, "run_times": {"this_property": ["r²SCAN relaxation in a fixed cell, 5 runs (12 atoms, 588 k-points, spin-polarised): from 35 s to 57 s (both of those: 3 steps) on 16 vCPUs (Intel Xeon), summing to 3.8 min."]}}